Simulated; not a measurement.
{"formula": "Cu2Au4Zn", "space_group": "I4/mmm", "property": "electric field gradients and quadrupole couplings", "method": {"name": "r²SCAN", "program": "dft", "known_error": "These runs use's own PAW data, which differ from the ground state's."}, "notes": ["The gradients are for atoms at rest. Vzz is the tensor's principal value of largest size. A coupling is the size of eQVzz/h, for the isotope's tabulated quadrupole moment Q (Stone, IAEA, INDC(NDS)-0833, 2021).", "Spin–orbit coupling is left out, which can move the gradients at and beside Au. In our tests it moved some heavy elements' by next to nothing, and Bi's in Bi₂Se₃ by over half."], "caution": "Some of these results are doubtful; see the notes after them.", "values": {"sites": {"Cu": {"Vzz_1e21_V_per_m2": 0.43, "asymmetry": 0.34, "isotope": "63Cu", "quadrupole_coupling_size_MHz": 2.27, "highest_NQR_line_MHz": 1.16}, "Au": {"Vzz_1e21_V_per_m2": 17.4, "asymmetry": 0.5, "Vzz_axis": "at 41° to its shortest bond (to Zn)", "isotope": "197Au", "quadrupole_coupling_size_MHz": 231, "highest_NQR_line_MHz": 120}, "Zn": {"Vzz_1e21_V_per_m2": 3.27, "asymmetry": 0.0, "isotope": "67Zn", "quadrupole_coupling_size_MHz": 9.65, "highest_NQR_line_MHz": 2.9}}}, "structure": {"cell": {"a": 6.415, "c": 5.553}, "sites": [["Cu", "4c", 0, 0.5, 0], ["Au", "8f", 0.25, 0.25, 0.25], ["Zn", "2a", 0, 0, 0]], "relaxed_in": "r²SCAN", "starting_structure": "a calculated one from the Alexandria database"}, "ground_state": {"method": "r²SCAN", "program": "dft", "energy_above_hull_meV_per_atom": 38, "magnetic_order": "none"}, "notes_on_the_results": {"notes": ["By Löwdin's projections in the DFT code, Au's d orbitals hold 9.77 electrons, and dxy + dx²−y² − (dxz + dyz)/2 − dz² is −0.04, with z along the axis of Vzz. These counts move charge from anions to cations, so they compare only between sites with like neighbours, and to about 0.03 electron. A positive imbalance makes Vzz more positive, but uneven p orbitals, which aren't counted, often outweigh it.", "The gradient at Au is less sure than the known error says. Those of linear gold(I) were 11 to 38% too small, and those of square-planar gold(III) up to 1.9 mm/s off, most of all where the measured one is near zero.", "At Cu and Zn, a coarser mesh of k-points may change the gradient by up to a quarter, or by 0.04 × 10²¹ V/m² where it is small."]}, "run_times": {"this_property": ["r²SCAN single point with electric field gradients (7 atoms, 16×16×16 k-mesh): 77 s on 4 vCPUs (Intel Xeon).", "r²SCAN single point with electric field gradients on a coarser k-mesh as a check (7 atoms, 12×12×12 k-mesh): 28 s on 4 vCPUs (Intel Xeon).", "r²SCAN single point (7 atoms, 768 k-points): 22 s on 4 vCPUs (AMD EPYC).", "Together these used 8.5 vCPU-minutes."]}}